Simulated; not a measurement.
{"material": "Fm-3m VH₂(111) on Pnma PtSi(011)", "family": "joints between two conductors", "design": {"substrate": "PtSi", "film": "VH2", "fit": 1}, "method": "One abrupt interface between two stoichiometric slabs in vacuum, at 0 K, with the film strained to the substrate. Indices are on the axes of each space group's standard setting. Each crystal was relaxed beforehand in r²SCAN+rVV10 in VASP. The learned potential PET-MAD ranked its faces and endings, and with D3 chose the arrangement, and but for magnetic metals and some other magnets set the film's thinning and inner displacements and each slab's far face, which DFT holds as they are. r²SCAN+rVV10 in our DFT code (PAW, 480 eV, dipole correction) relaxed up to 6 Å on each side of the interface, and the same atoms of each slab alone, for up to three pairs of endings. The values are those of the pair with the highest work of separation less the cost of its two cuts, which is the potential's less what the bare slabs gain in DFT.", "check_against_measurements": {"summary": "The works were compared with published values for 30 pairs. The 6 pairs of solid elements, whose values rest on estimated surface energies, were 0.27 J/m² off (root mean square), but the 24 of a metal on a carbide, nitride or boride, mostly measured as liquid drops and then raised by 28% (the median by which the solid metals' calculated surface energies exceed their liquids' measured surface tensions), were 1.3 J/m² too high on average, and their differences hardly beat predicting none (1.15 against 1.26 J/m²). The work functions of 41 faces, nearly all of elements, were 0.31 eV off, and 0.11 eV too low on average. Works between other compounds, and the distance, are unchecked. About a fifth of the library was added after this comparison: most of its magnets, ordered alloys and semimetals, every crystal of over 24 atoms, and those with Pr, Nd or a noble gas.", "properties": {"work of separation": {"bar": "missed, with an error in a change of 1.18 J/m², against a bar of 0.45 and 1.44 for predicting no change", "least_change_taken_as_resolved": "1.45 J/m²"}, "contact potential": {"bar": "missed, with an error in a change of 0.41 eV, against a bar of 0.30 and 0.82 for predicting no change", "least_change_taken_as_resolved": "0.45 eV"}}}, "warnings": ["VH₂ is taken to have no magnetic order, and so has no spin here, whether or not r²SCAN would give it a moment.", "Nothing tests how far the two crystals would react in time, or whether this interface could be grown. Other faces, endings or oxygen contents can give very different values."], "substrate": {"formula": "PtSi", "space_group": "Pnma", "lattice_lengths_A": [5.611, 3.606, 5.932], "face": "(011)", "cells_in_the_ending": 1, "outer_planes_before_relaxing": "Si₂, Pt₂ at 0.9 Å, Pt₂ at 1.2 Å, Si₂ at 2.1 Å", "on_the_relaxed_bare_face": "each element's outermost atom lies at a depth of 0.0 Å for Si and 1.0 Å for Pt", "bare_work_function_eV": 5.03}, "film": {"formula": "VH2", "space_group": "Fm-3m", "lattice_lengths_A": [4.182, 4.182, 4.182], "face": "(111)", "cells_in_the_ending": 1, "outer_planes_before_relaxing": "H, V at 0.6 Å, H at 1.2 Å, H at 2.4 Å", "on_the_relaxed_bare_face": "each element's outermost atom lies at a depth of 0.0 Å for H and 0.8 Å for V", "note": "The lattice lengths are the unstrained crystal's, and the bare levels the strained film's.", "bare_work_function_eV": 4.5}, "fit": "15 cells of VH₂(111) on 3 of PtSi(011), with [01-1] along [11-1], in 116.8 Å² and 276 atoms; the film is strained by +2.5% and +0.4% in the plane and −0.8% along its normal", "values": {"work_of_separation_J_per_m2": 1.79, "shortest_distance_across_A": 1.81, "contact_potential_eV": -0.53}, "standard_errors": {}, "definitions": {"work_of_separation_J_per_m2": "The energy to part the interface into two relaxed slabs, with the film still strained.", "shortest_distance_across_A": "The shortest distance between an atom of the substrate and one of the film.", "contact_potential_eV": "The film's work function less the substrate's, on the bare faces that join."}, "search": ["the learned potential PET-MAD, with D3's dispersion, relaxed 32 placings, and has a work of separation of 2.05 J/m² for this one", "PtSi ends, before relaxing and in one cell of its face, in Si₂, Pt₂ at 0.9 Å, Pt₂ at 1.2 Å, Si₂ at 2.1 Å", "VH₂ ends, before relaxing and in one cell of its face, in H, V at 0.6 Å, H at 1.2 Å, H at 2.4 Å"], "other_endings": [], "bonding": "shortest distance across 1.81 Å (H–Si, the film's atom first); contacts within 1.17 times their covalent radii and 0.7 Å of both atoms' shortest: V–Si 8.6 per nm² at 2.36–2.79 Å, V–Pt 9.4 per nm² at 2.97–3.35 Å", "structure": {"cell_A": [[5.611, 6.942, 0.0], [-11.221, 6.942, 0.0], [0.0, 0.0, 34.56]], "symbols": "Si Si Pt Pt Pt Pt Si Si Si Si Pt Pt Pt Pt Si Si Si Si Pt Pt Pt Pt Si Si Si Si Pt Pt Pt Pt Si Si Si Si Pt Pt Pt Pt Si Si Si Si Pt Pt Pt Pt Si Si Si Si Pt Pt Pt Pt Si Si Si Si Pt Pt Pt Pt Si Si Si Si Pt Pt Pt Pt Si Si Si Si Pt Pt Pt Pt Si Si Si Si Pt Pt Pt Pt Si Si Si Si Pt Pt Pt Pt Si Si H V H H V H H V H H V H H V H H V H H V H H V H H V H H V H H V H H V H H V H H V H H V H H V H H V H H V H H V H H V H H V H H V H H V H H V H H V H H V H H V H H V H H V H H V H H V H H V H H V H H V H H V H H V H H V H H V H H V H H V H H V H H V H H V H H V H H V H H V H H V H H V H H V H H V H H V H H V H H V H H V H H V H H V H H V H H V H H V H H V H", "substrate_atoms": 96, "positions_from_the_learned_potential_A": [[-0.97, 9.99, 6.91], [-7.45, 6.52, 6.91], [-2.81, 8.59, 7.72], [-5.61, 5.12, 7.72], [-2.77, 11.45, 7.95], [-5.66, 7.98, 7.96], [-4.6, 10.03, 8.68], [-9.44, 6.56, 8.69], [-6.64, 4.79, 9.84], [-1.77, 8.26, 9.83], [-2.81, 10.31, 10.7], [-5.61, 6.84, 10.71], [-8.44, 6.26, 10.97], [-5.59, 9.73, 10.97], [-4.62, 11.78, 11.84], [-3.8, 8.31, 11.84], [-6.61, 6.58, 12.91], [-1.81, 10.04, 12.91], [-2.78, 12.11, 13.76], [-0.03, 8.62, 13.76], [-2.8, 8.06, 14.06], [-5.57, 11.51, 14.06], [-10.21, 6.66, 14.85], [-3.81, 10.11, 14.97], [-1.04, 8.4, 16.01], [-7.41, 4.89, 16.01], [-2.75, 7.01, 16.91], [-5.57, 3.49, 16.71], [-2.81, 9.88, 17.15], [-5.67, 13.34, 16.98], [-4.65, 8.35, 17.83], [-3.76, 12.09, 17.76], [-6.58, 9.99, 6.91], [3.78, 6.52, 6.91], [-8.42, 8.59, 7.72], [-5.61, 12.06, 7.72], [2.85, 4.51, 7.95], [-0.05, 1.03, 7.96], [1.01, 3.09, 8.68], [1.79, 6.56, 8.69], [-6.64, 11.73, 9.84], [-7.38, 8.26, 9.83], [-8.42, 10.31, 10.7], [-5.61, 13.78, 10.71], [2.78, 6.26, 10.97], [0.02, 2.78, 10.97], [0.99, 4.84, 11.84], [-9.41, 8.31, 11.84], [4.62, 6.57, 12.91], [-7.4, 10.05, 12.9], [2.84, 5.17, 13.75], [-5.61, 8.66, 13.76], [-8.42, 8.05, 14.0], [0.01, 4.58, 14.01], [0.97, 6.64, 14.93], [1.8, 3.18, 14.85], [-6.54, 8.41, 16.02], [3.84, 4.89, 16.01], [-8.39, 7.0, 16.66], [-5.61, 10.47, 17.01], [-8.42, 9.79, 16.98], [-0.02, 6.34, 17.15], [0.92, 1.54, 17.81], [1.88, 4.92, 17.69], [-0.97, 3.05, 6.91], [-1.84, 6.52, 6.91], [2.8, 8.59, 7.72], [-0.0, 5.12, 7.72], [-2.77, 4.51, 7.95], [-0.05, 7.98, 7.96], [-4.6, 3.09, 8.68], [-3.83, 6.56, 8.69], [-1.03, 4.79, 9.84], [-1.77, 1.32, 9.83], [-2.81, 3.37, 10.7], [-0.0, 6.84, 10.71], [-2.83, 6.26, 10.97], [0.02, 9.73, 10.97], [-4.62, 4.84, 11.84], [1.81, 8.31, 11.84], [-1.01, 6.56, 12.91], [-1.82, 3.1, 12.9], [-2.79, 5.18, 13.77], [-0.03, 1.71, 13.73], [2.77, 8.04, 14.01], [-5.6, 4.57, 14.0], [-4.58, 6.65, 14.83], [-3.81, 3.17, 14.88], [-1.03, 1.44, 15.96], [-1.8, 4.94, 16.02], [2.74, 6.99, 16.72], [0.0, 3.5, 16.69], [-2.76, 2.86, 17.05], [-5.55, 6.3, 16.94], [1.0, 8.46, 17.75], [-3.75, 4.96, 17.83], [2.5, 4.08, 27.65], [-7.1, 11.64, 26.91], [-7.35, 9.93, 26.41], [-7.1, 11.64, 25.17], [-7.35, 9.94, 24.58], [2.5, 4.07, 24.01], [-7.35, 9.92, 22.77], [2.51, 4.06, 22.21], [-7.11, 11.62, 21.6], [2.51, 4.07, 20.44], [-7.1, 11.59, 19.8], [-7.39, 9.87, 19.24], [-0.5, 4.54, 27.65], [1.13, 5.16, 26.91], [0.88, 3.45, 26.41], [1.13, 5.17, 25.17], [0.88, 3.46, 24.58], [-0.49, 4.53, 24.01], [0.87, 3.46, 22.77], [-0.51, 4.52, 22.19], [1.14, 5.13, 21.71], [-0.53, 4.55, 20.38], [1.1, 5.17, 19.9], [0.9, 3.48, 19.45], [-4.61, 7.78, 27.65], [-2.99, 8.4, 26.91], [-3.24, 6.69, 26.41], [-2.99, 8.41, 25.17], [-3.24, 6.7, 24.58], [-4.61, 7.77, 24.01], [-3.24, 6.69, 22.77], [-4.61, 7.77, 22.2], [-2.99, 8.38, 21.61], [-4.63, 7.77, 20.46], [-2.99, 8.38, 19.8], [-3.28, 6.7, 19.46], [-7.6, 8.25, 27.65], [-5.98, 8.86, 26.91], [-6.23, 7.15, 26.41], [-5.98, 8.87, 25.17], [-6.23, 7.16, 24.58], [-7.6, 8.23, 24.01], [-6.23, 7.16, 22.77], [-7.6, 8.21, 22.19], [-5.97, 8.84, 21.66], [-7.6, 8.21, 20.39], [-5.99, 8.87, 19.85], [-6.25, 7.15, 19.34], [0.63, 1.77, 27.65], [-8.97, 9.32, 26.91], [-9.22, 7.61, 26.41], [-8.97, 9.33, 25.17], [-9.22, 7.62, 24.58], [0.63, 1.75, 24.01], [-9.23, 7.63, 22.77], [0.61, 1.76, 22.19], [-8.98, 9.3, 21.66], [0.6, 1.75, 20.45], [-8.97, 9.29, 19.87], [-9.19, 7.57, 19.38], [-2.37, 2.23, 27.65], [-0.74, 2.85, 26.91], [-0.99, 1.14, 26.41], [-0.75, 2.85, 25.17], [-0.99, 1.14, 24.58], [-2.36, 2.21, 24.01], [-1.0, 1.15, 22.77], [-2.36, 2.23, 22.17], [-0.74, 2.83, 21.56], [-2.34, 2.23, 20.37], [-0.74, 2.84, 19.73], [-1.0, 1.11, 19.27], [-3.49, 5.01, 27.65], [-1.87, 5.62, 26.91], [-2.11, 3.91, 26.41], [-1.87, 5.63, 25.17], [-2.11, 3.92, 24.58], [-3.48, 4.99, 24.01], [-2.12, 3.92, 22.77], [-3.49, 4.99, 22.2], [-1.87, 5.59, 21.6], [-3.49, 5.01, 20.46], [-1.88, 5.65, 19.8], [-2.08, 3.94, 19.31], [-6.48, 5.47, 27.65], [-4.86, 6.09, 26.91], [-5.11, 4.38, 26.41], [-4.86, 6.09, 25.17], [-5.11, 4.38, 24.58], [-6.48, 5.45, 24.01], [-5.11, 4.39, 22.77], [-6.48, 5.45, 22.19], [-4.86, 6.06, 21.65], [-6.5, 5.42, 20.4], [-4.9, 6.07, 19.85], [-5.14, 4.35, 19.43], [-9.47, 5.93, 27.65], [-7.85, 6.55, 26.91], [-2.49, 11.78, 26.41], [-7.85, 6.55, 25.17], [-2.49, 11.79, 24.58], [-9.47, 5.92, 24.01], [-2.49, 11.79, 22.77], [-9.47, 5.92, 22.2], [-7.85, 6.51, 21.6], [-9.46, 5.92, 20.44], [-7.84, 6.5, 19.79], [-2.42, 11.73, 19.34], [4.37, 6.39, 27.65], [-10.84, 7.01, 26.91], [-5.48, 12.24, 26.41], [-10.84, 7.02, 25.17], [-5.48, 12.25, 24.58], [4.37, 6.38, 24.01], [-5.48, 12.26, 22.77], [4.37, 6.38, 22.18], [-10.84, 6.99, 21.63], [4.36, 6.36, 20.39], [-10.86, 6.99, 19.83], [-5.48, 12.21, 19.46], [1.37, 6.86, 27.65], [3.0, 7.47, 26.91], [2.75, 5.76, 26.41], [3.0, 7.48, 25.17], [2.75, 5.77, 24.58], [1.38, 6.84, 24.01], [2.76, 5.77, 22.77], [1.39, 6.85, 22.22], [3.0, 7.46, 21.63], [1.39, 6.85, 20.44], [3.02, 7.45, 19.84], [2.73, 5.74, 19.36], [0.25, 9.63, 27.65], [-3.74, 3.31, 26.91], [1.63, 8.54, 26.41], [-3.74, 3.31, 25.17], [1.63, 8.55, 24.58], [0.26, 9.62, 24.01], [1.64, 8.56, 22.77], [0.26, 9.63, 22.2], [-3.74, 3.29, 21.62], [0.27, 9.59, 20.43], [-3.72, 3.32, 19.82], [1.63, 8.51, 19.44], [-2.74, 10.1, 27.65], [-1.12, 10.71, 26.91], [-1.37, 9.0, 26.41], [-1.12, 10.72, 25.17], [-1.37, 9.01, 24.58], [-2.74, 10.08, 24.01], [-1.37, 9.0, 22.77], [-2.73, 10.08, 22.21], [-1.11, 10.68, 21.63], [-2.71, 10.06, 20.42], [-1.11, 10.63, 19.84], [-1.34, 8.93, 19.27], [-5.73, 10.56, 27.65], [-4.11, 11.18, 26.91], [-4.36, 9.47, 26.41], [-4.11, 11.18, 25.17], [-4.36, 9.48, 24.58], [-5.73, 10.54, 24.01], [-4.36, 9.48, 22.77], [-5.74, 10.56, 22.2], [-4.1, 11.16, 21.69], [-5.75, 10.56, 20.41], [-4.09, 11.14, 19.87], [-4.36, 9.46, 19.56], [-1.62, 7.32, 27.65], [0.0, 7.94, 26.91], [-0.24, 6.23, 26.41], [0.0, 7.94, 25.17], [-0.24, 6.24, 24.58], [-1.61, 7.3, 24.01], [-0.25, 6.23, 22.77], [-1.63, 7.3, 22.2], [0.02, 7.92, 21.68], [-1.61, 7.32, 20.4], [0.02, 7.88, 19.88], [-0.26, 6.21, 19.23]], "relaxed_positions_A": [[-0.97, 9.99, 6.91], [-7.45, 6.52, 6.91], [-2.81, 8.59, 7.72], [-5.61, 5.12, 7.72], [-2.77, 11.45, 7.95], [-5.66, 7.98, 7.96], [-4.6, 10.03, 8.68], [-9.44, 6.56, 8.69], [-6.64, 4.79, 9.84], [-1.77, 8.26, 9.83], [-2.81, 10.31, 10.7], [-5.61, 6.84, 10.71], [-8.44, 6.26, 10.97], [-5.59, 9.73, 10.97], [-4.62, 11.78, 11.84], [-3.8, 8.31, 11.84], [-6.62, 6.61, 12.91], [-1.8, 10.08, 12.91], [-2.77, 12.13, 13.8], [-0.03, 8.66, 13.78], [-2.8, 8.1, 14.07], [-5.56, 11.54, 14.03], [-10.21, 6.69, 14.88], [-3.82, 10.13, 15.01], [-1.03, 8.41, 16.05], [-7.42, 4.92, 16.06], [-2.76, 7.01, 16.89], [-5.6, 3.53, 16.71], [-2.8, 9.91, 17.23], [-5.67, 13.37, 17.0], [-4.65, 8.42, 17.88], [-3.79, 12.12, 17.81], [-6.58, 9.99, 6.91], [3.78, 6.52, 6.91], [-8.42, 8.59, 7.72], [-5.61, 12.06, 7.72], [2.85, 4.51, 7.95], [-0.05, 1.03, 7.96], [1.01, 3.09, 8.68], [1.79, 6.56, 8.69], [-6.64, 11.73, 9.84], [-7.38, 8.26, 9.83], [-8.42, 10.31, 10.7], [-5.61, 13.78, 10.71], [2.78, 6.26, 10.97], [0.02, 2.78, 10.97], [0.99, 4.84, 11.84], [-9.41, 8.31, 11.84], [4.6, 6.61, 12.91], [-7.4, 10.09, 12.9], [2.83, 5.2, 13.78], [-5.61, 8.67, 13.74], [-8.42, 8.09, 14.02], [0.01, 4.63, 14.04], [1.0, 6.67, 14.97], [1.77, 3.2, 14.87], [-6.55, 8.42, 16.01], [3.84, 4.92, 16.03], [-8.39, 7.01, 16.71], [-5.56, 10.49, 16.82], [-8.44, 9.79, 16.97], [0.02, 6.39, 17.22], [0.92, 1.56, 17.9], [1.93, 4.92, 17.75], [-0.97, 3.05, 6.91], [-1.84, 6.52, 6.91], [2.8, 8.59, 7.72], [-0.0, 5.12, 7.72], [-2.77, 4.51, 7.95], [-0.05, 7.98, 7.96], [-4.6, 3.09, 8.68], [-3.83, 6.56, 8.69], [-1.03, 4.79, 9.84], [-1.77, 1.32, 9.83], [-2.81, 3.37, 10.7], [-0.0, 6.84, 10.71], [-2.83, 6.26, 10.97], [0.02, 9.73, 10.97], [-4.62, 4.84, 11.84], [1.81, 8.31, 11.84], [-0.99, 6.61, 12.91], [-1.81, 3.14, 12.9], [-2.78, 5.22, 13.77], [-0.03, 1.75, 13.75], [2.78, 8.08, 14.01], [-5.59, 4.61, 14.0], [-4.56, 6.67, 14.86], [-3.82, 3.2, 14.88], [-1.05, 1.49, 15.99], [-1.79, 4.98, 16.04], [2.75, 7.02, 16.77], [-0.04, 3.53, 16.77], [-2.82, 2.92, 17.05], [-5.53, 6.34, 16.97], [0.98, 8.53, 17.84], [-3.76, 4.99, 17.89], [2.49, 4.06, 27.7], [-7.11, 11.62, 26.95], [-7.36, 9.91, 26.45], [-7.11, 11.62, 25.21], [-7.36, 9.92, 24.63], [2.5, 4.04, 24.06], [-7.36, 9.91, 22.82], [2.51, 4.05, 22.24], [-7.11, 11.61, 21.64], [2.47, 4.09, 20.47], [-7.11, 11.58, 19.86], [-7.37, 9.87, 19.24], [-0.5, 4.52, 27.7], [1.12, 5.14, 26.95], [0.87, 3.43, 26.45], [1.12, 5.14, 25.21], [0.87, 3.44, 24.63], [-0.5, 4.51, 24.06], [0.87, 3.44, 22.82], [-0.51, 4.51, 22.22], [1.14, 5.12, 21.73], [-0.56, 4.54, 20.41], [1.05, 5.18, 19.95], [0.89, 3.49, 19.41], [-4.62, 7.76, 27.7], [-2.99, 8.38, 26.95], [-3.24, 6.67, 26.45], [-2.99, 8.38, 25.21], [-3.24, 6.68, 24.63], [-4.61, 7.74, 24.06], [-3.25, 6.68, 22.82], [-4.61, 7.77, 22.25], [-3.0, 8.36, 21.67], [-4.63, 7.77, 20.49], [-2.97, 8.38, 19.87], [-3.28, 6.71, 19.44], [-7.61, 8.22, 27.7], [-5.98, 8.84, 26.95], [-6.23, 7.13, 26.45], [-5.99, 8.85, 25.21], [-6.23, 7.14, 24.63], [-7.6, 8.21, 24.06], [-6.23, 7.14, 22.82], [-7.61, 8.2, 22.23], [-5.98, 8.83, 21.71], [-7.62, 8.21, 20.43], [-6.0, 8.84, 19.92], [-6.28, 7.15, 19.3], [0.62, 1.74, 27.7], [-8.98, 9.3, 26.95], [-9.23, 7.59, 26.45], [-8.98, 9.31, 25.21], [-9.23, 7.6, 24.63], [0.63, 1.73, 24.06], [-9.24, 7.61, 22.82], [0.61, 1.74, 22.23], [-8.99, 9.28, 21.7], [0.62, 1.74, 20.49], [-8.95, 9.3, 19.92], [-9.19, 7.6, 19.39], [-2.37, 2.21, 27.7], [-0.75, 2.82, 26.95], [-1.0, 1.11, 26.45], [-0.75, 2.83, 25.21], [-1.0, 1.12, 24.63], [-2.37, 2.19, 24.06], [-1.0, 1.13, 22.82], [-2.36, 2.21, 22.22], [-0.74, 2.81, 21.63], [-2.33, 2.22, 20.41], [-0.72, 2.82, 19.82], [-1.0, 1.11, 19.26], [-3.49, 4.98, 27.7], [-1.87, 5.6, 26.95], [-2.12, 3.89, 26.45], [-1.87, 5.61, 25.21], [-2.12, 3.9, 24.63], [-3.49, 4.97, 24.06], [-2.12, 3.91, 22.81], [-3.5, 4.97, 22.24], [-1.89, 5.57, 21.66], [-3.51, 5.0, 20.5], [-1.91, 5.65, 19.88], [-2.06, 3.93, 19.33], [-6.49, 5.45, 27.7], [-4.86, 6.06, 26.95], [-5.11, 4.35, 26.45], [-4.86, 6.07, 25.21], [-5.11, 4.36, 24.63], [-6.48, 5.43, 24.06], [-5.12, 4.38, 22.82], [-6.48, 5.44, 22.21], [-4.85, 6.05, 21.69], [-6.51, 5.4, 20.41], [-4.92, 6.06, 19.91], [-5.13, 4.34, 19.41], [-9.48, 5.91, 27.7], [-7.86, 6.53, 26.95], [-2.49, 11.76, 26.45], [-7.86, 6.53, 25.21], [-2.49, 11.77, 24.63], [-9.47, 5.89, 24.06], [-2.48, 11.77, 22.82], [-9.47, 5.9, 22.24], [-7.85, 6.5, 21.65], [-9.47, 5.9, 20.48], [-7.85, 6.5, 19.86], [-2.42, 11.72, 19.36], [4.36, 6.37, 27.7], [-10.85, 6.99, 26.95], [-5.49, 12.22, 26.45], [-10.85, 6.99, 25.21], [-5.49, 12.23, 24.63], [4.37, 6.36, 24.06], [-5.49, 12.25, 22.81], [4.37, 6.37, 22.22], [-10.83, 6.98, 21.68], [4.36, 6.34, 20.41], [-10.87, 6.97, 19.89], [-5.47, 12.18, 19.43], [1.37, 6.83, 27.7], [2.99, 7.45, 26.95], [2.74, 5.74, 26.45], [2.99, 7.46, 25.21], [2.74, 5.75, 24.63], [1.37, 6.82, 24.06], [2.76, 5.76, 22.82], [1.39, 6.84, 22.25], [3.0, 7.44, 21.68], [1.4, 6.84, 20.46], [3.04, 7.44, 19.91], [2.71, 5.75, 19.37], [0.25, 9.61, 27.7], [-3.74, 3.29, 26.95], [1.62, 8.52, 26.45], [-3.74, 3.29, 25.21], [1.62, 8.53, 24.63], [0.25, 9.6, 24.06], [1.63, 8.55, 22.82], [0.25, 9.62, 22.24], [-3.73, 3.28, 21.67], [0.28, 9.57, 20.46], [-3.69, 3.3, 19.89], [1.65, 8.48, 19.52], [-2.74, 10.07, 27.7], [-1.12, 10.69, 26.95], [-1.37, 8.98, 26.45], [-1.12, 10.7, 25.21], [-1.37, 8.99, 24.63], [-2.74, 10.06, 24.06], [-1.37, 8.99, 22.82], [-2.73, 10.07, 22.24], [-1.11, 10.67, 21.65], [-2.7, 10.06, 20.46], [-1.09, 10.6, 19.87], [-1.33, 8.89, 19.25], [-5.74, 10.54, 27.7], [-4.11, 11.15, 26.95], [-4.36, 9.44, 26.45], [-4.12, 11.16, 25.21], [-4.36, 9.45, 24.63], [-5.73, 10.52, 24.06], [-4.37, 9.47, 22.82], [-5.75, 10.55, 22.25], [-4.11, 11.15, 21.72], [-5.74, 10.55, 20.44], [-4.06, 11.12, 19.93], [-4.37, 9.44, 19.54], [-1.62, 7.3, 27.7], [-0.0, 7.91, 26.95], [-0.25, 6.2, 26.45], [-0.0, 7.92, 25.21], [-0.25, 6.21, 24.63], [-1.62, 7.28, 24.06], [-0.25, 6.22, 22.82], [-1.63, 7.28, 22.23], [0.02, 7.91, 21.73], [-1.63, 7.31, 20.44], [0.01, 7.84, 19.95], [-0.31, 6.21, 19.19]], "largest_force_eV_per_A": 0.061}, "run_times": ["structure search with the learned potential PET-MAD and D3 (276 atoms): 527 s on 16 vCPUs (AMD EPYC).", "r²SCAN+rVV10 relaxation of a slab in our DFT code, 3 runs (96 to 276 atoms): 94 to 494 s each on 16 vCPUs (AMD EPYC).", "r²SCAN+rVV10 single point of a slab in our DFT code (276 atoms): 250 s on 60 vCPUs (AMD EPYC).", "r²SCAN+rVV10 single point of a slab in our DFT code, 2 runs (96 to 180 atoms): 146 to 162 s each on 16 vCPUs (AMD EPYC)."]}